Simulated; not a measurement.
{"formula": "BaRuO3", "space_group": "R-3m", "property": "effective masses", "method": {"name": "r²SCAN without spin–orbit coupling or phonons, as the bare bands' conductivity masses, averaged over each edge's carriers at 300 K", "program": "The DFT code and BoltzTraP2 26.3.1", "known_error": "We have no test on magnets or on bands as narrow as its electrons', whose masses depend strongly on the functional, and whose real carriers often hop as small polarons."}, "notes": ["A carrier's mass is the harmonic mean over directions.", "The distance to the next band is the least at one k-point, among the states within 0.1 eV of the edge.", "The moments are held in their order, which a real crystal may have lost at 300 K. Another order, even of nearly the same energy, can halve or double a heavy mass.", "Coordinates of k are in the reciprocal axes of the conventional cell.", "The remaining notes are on the crystal's structure and ground state.", "A real form can lie above another if it is made at high pressure or temperature. DFT can also misrank two forms, as r²SCAN puts rutile above anatase, and hcp Co above bcc.", "r²SCAN can choose the wrong magnetic order, or give one to a crystal that really has none."], "caution": "Some of these results are doubtful; see the notes after them.", "values": {"electron_mass_mₑ": 6.2, "electron_masses_by_direction_mₑ": {"in the ab plane": 6.3, "along c": 6.1}, "electron_density_of_states_mass_mₑ": 10, "effective_density_of_conduction_states_at_300_K_per_cm3": 8e+20, "conduction_bottom_at": "zone-boundary point k = (0.5, 0, 0.5)", "distance_to_the_next_conduction_band_of_its_spin_eV": 0.06, "hole_mass_mₑ": 2.0, "hole_masses_by_direction_mₑ": {"in the ab plane": 11, "along c": 0.77}, "hole_density_of_states_mass_mₑ": 7.2, "effective_density_of_valence_states_at_300_K_per_cm3": 4.9e+20, "valence_top_at": "Γ", "distance_to_the_next_valence_band_of_its_spin_eV": 0.0}, "structure": {"cell": {"a": 5.755, "c": 21.702}, "sites": [["Ba", "3a", 0, 0, 0], ["Ba", "6c", 0, 0, 0.2191], ["Ru", "3b", 0, 0, 0.5], ["Ru", "6c", 0, 0, 0.3837], ["O", "9e", 0.5, 0, 0], ["O", "18h", 0.1554, 0.8446, 0.5598]], "relaxed_in": "r²SCAN", "starting_structure": "a calculated one from the Materials Project"}, "ground_state": {"method": "r²SCAN", "program": "dft", "energy_above_hull_meV_per_atom": 6, "magnetic_order": "antiferromagnetic"}, "notes_on_the_results": {"notes": ["The gap of these bands, 0.36 eV, is well under HSE06's, 1.41, but HSE06 can overstate the gaps of such compounds, so either may be the nearer.", "The real crystal may be a metal, without these band edges.", "The remaining notes are on the crystal's structure and ground state.", "The crystal lies 6 meV per atom above another structure of this formula, one from the Materials Project in space group P6_3/mmc.", "Without a U, the gap in r²SCAN of a compound with moments on an open d shell can be several times too narrow.", "The ground state leaves out spin–orbit coupling, which is strong on Ru, and can change or remove the moments, and with them the order and any gap."]}, "run_times": {"this_property": ["r²SCAN single point with band energies, 6 runs (15 atoms, 196 k-points, spin-polarised): from 30 s (bands at 32 k-points) to 1.7 min (bands at 209 k-points) on 16 vCPUs, summing to 6.3 min.", "r²SCAN single point with band energies (15 atoms, 196 k-points, bands at 1 k-point, spin-polarised): 65 s on 4 vCPUs (AMD EPYC).", "BoltzTraP2, band interpolation and Boltzmann transport (15 atoms, 12 bands, 718 irreducible k-points): 31 s on 4 vCPUs (AMD EPYC).", "Together these used 1.8 vCPU-hours."]}}